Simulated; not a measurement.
{"formula": "TaMoN", "space_group": "P4/nmm", "property": "lattice thermal conductivity", "of": {"temperature_K": 600}, "method": {"name": "the phonons' Boltzmann equation with three-phonon, four-phonon and isotope scattering but none by electrons, and wave-like tunnelling between branches, on forces from r²SCAN", "program": "The DFT code, phono3py 4.13 and FourPhonon 1.3, with our own scripts for the force constants", "known_error": "In our test on six metals, against the lattice's part in published calculations that have the electrons' scattering, three came within 15% and three were about 2 to 4 times too high, and four carbides and nitrides that we checked for their high values were 4 to 9 times too high."}, "notes": ["The crystal is taken as perfectly ordered, and any mixing of its elements on one kind of site, as in a solid solution, would usually lower the conductivity, and greatly if their masses differ widely.", "The conductivity is a mean over directions, for the perfect lattice as it is at 0 K, whether or not that survives to this temperature.", "The force constants were fitted to the forces in 108 randomly displaced supercells, without the long-range forces of Born charges, which need a gap.", "In r²SCAN the crystal has no gap, or one of under 0.1 eV. Heat that electrons carry, which is most of a good metal's, is left out, and so is their scattering of phonons. In our test, InAs, InSb and black phosphorus, whose calculated gaps are under 0.1 eV, came within 13% of their measured conductivities. Cu, TiC and θ-TaN came within 15% of the lattice's part in published calculations that have that scattering, but W was 4 times as high. Al was about 2 to 3.5 times as high as published even without it. TiN, HfN, TaC and NbC, which were checked for their high values, were 4 to 9 times as high as published lattice parts.", "The strongest bonds set the cubic forces' share, which says little of a loosely held atom.", "The carriers' medians are weighted by the heat that each mode carries, and that of the free path needn't be the product of the other two. These medians follow whichever modes still carry the heat, so more scattering can raise them.", "The carriers' speed along a direction is only its part that way, and the figures that name no direction are of the mean.", "Branches are counted from the lowest at each wavevector.", "The phonons' mesh has 2,023 wavevectors, and a listed mode's share of the heat is that of all its equivalent wavevectors together. The modes nearest Γ also stand for the longer waves that the mesh misses, so their shares, and those of the lowest frequencies, depend on the mesh.", "Tunnelling between branches is in the conductivity, and is left out of the shares of the heat and of the medians. Tunnelling isn't calculated again for any figure in grains, with one isotope or without four-phonon scattering.", "The grains' walls are taken to scatter every phonon.", "The heat capacity and the diffusivity too are the vibrations' alone.", "The supercells' electrons are smeared by 0.2 eV, which weakens any anomaly that comes from the Fermi surface.", "Wavevectors q are in the reciprocal axes of the conventional cell.", "The values leave out spin–orbit coupling."], "values": {"conductivity_W_per_m_K": 19, "conductivity_by_axis_W_per_m_K": {"a": 24, "b": 24, "c": 9.2}, "isotopically_pure_conductivity_W_per_m_K": 22, "conductivity_in_100_nm_grains_W_per_m_K": 13, "lattice_thermal_diffusivity_mm2_per_s": 6.1, "isochoric_heat_capacity_MJ_per_m3_K": 3.17, "heat_carriers": {"median_free_path_nm": 38, "median_speed_km_per_s": 2.7, "median_lifetime_ps": 14, "percent_of_heat_capacity_that_carries_half_the_heat": 4.1}, "heat_carriers_along_the_best_direction": {"median_speed_km_per_s": 2.1, "median_lifetime_ps": 13, "percent_of_heat_capacity_that_carries_half_the_heat": 2.7}, "heat_carriers_along_the_worst_direction": {"median_speed_km_per_s": 2.5, "median_lifetime_ps": 19, "percent_of_heat_capacity_that_carries_half_the_heat": 0.39}, "frequency_below_which_heat_is_carried_cm-1": {"50%": 123, "90%": 212}, "percent_of_heat_by_frequency_cm-1": {"0 to 50": 12, "50 to 100": 22, "100 to 150": 29, "150 to 200": 23, "200 to 250": 9, "250 to 300": 2, "over 300": 3}, "percent_of_heat_by_branch": {"1": 18, "2": 13, "3": 16, "4": 8, "5": 9, "6": 6, "7 to 18": 29}, "modes_that_carry_the_most_heat": [{"branch": 3, "at": "q = (1/17, 0, 1/7)", "equivalent_wavevectors": 8, "frequency_cm-1": 52, "speed_km_per_s": 5.8, "lifetime_ps": 34, "percent_of_heat": 2.0}, {"branch": 1, "at": "q = (1/17, 0, 0)", "equivalent_wavevectors": 4, "frequency_cm-1": 21, "speed_km_per_s": 3.4, "lifetime_ps": 160, "percent_of_heat": 1.9}, {"branch": 3, "at": "q = (1/17, 0, 0)", "equivalent_wavevectors": 4, "frequency_cm-1": 40, "speed_km_per_s": 6.3, "lifetime_ps": 42, "percent_of_heat": 1.8}, {"branch": 3, "at": "q = (2/17, 1/17, 1/7)", "equivalent_wavevectors": 16, "frequency_cm-1": 95, "speed_km_per_s": 5.5, "lifetime_ps": 15, "percent_of_heat": 1.3}, {"branch": 2, "at": "q = (0, 0, 1/7)", "equivalent_wavevectors": 2, "frequency_cm-1": 20, "speed_km_per_s": 3.3, "lifetime_ps": 200, "percent_of_heat": 1.1}, {"branch": 1, "at": "q = (0, 0, 1/7)", "equivalent_wavevectors": 2, "frequency_cm-1": 20, "speed_km_per_s": 3.3, "lifetime_ps": 200, "percent_of_heat": 1.1}, {"branch": 3, "at": "q = (2/17, 0, 1/7)", "equivalent_wavevectors": 8, "frequency_cm-1": 85, "speed_km_per_s": 5.8, "lifetime_ps": 23, "percent_of_heat": 1.1}, {"branch": 2, "at": "q = (1/17, 1/17, 0)", "equivalent_wavevectors": 4, "frequency_cm-1": 29, "speed_km_per_s": 3.4, "lifetime_ps": 90, "percent_of_heat": 0.9}], "heat_capacity_weighted_anharmonic_linewidth_percent_of_frequency": 0.66, "cubic_forces_at_classical_thermal_displacements_percent_of_harmonic": 15, "four_phonon_percent_of_heat_carrying_phonons_scattering": 15, "tunnelling_percent_of_conductivity": 1}, "structure": {"origin_choice": 2, "cell": {"a": 3.077, "c": 7.813}, "sites": [["Ta", "2c", 0.25, 0.25, 0.1663], ["Mo", "2c", 0.25, 0.25, 0.597], ["N", "2c", 0.25, 0.25, 0.8768]], "relaxed_in": "r²SCAN", "starting_structure": "a measured one from the Crystallography Open Database"}, "ground_state": {"method": "r²SCAN", "program": "dft", "energy_above_hull_meV_per_atom": 19, "magnetic_order": "none"}, "notes_on_the_results": {"notes": ["The conductivity would be 28% higher without four-phonon scattering, and 7% lower in the relaxation-time approximation.", "Our own correction for the longest sound waves, which phono3py's mesh samples poorly, gives 5% of the conductivity.", "A separate calculation of its harmonic spectrum, by frozen waves, found no imaginary mode at its own wavevectors."]}, "run_times": {"this_property": ["Drawing of randomly displaced supercells: 1 s on 4 vCPUs (AMD EPYC).", "r²SCAN single point, 92 runs: from 7 s (24 atoms, 54 k-points) to 28 s (30 atoms, 100 k-points) on 16 vCPUs (AMD EPYC), summing to 20 min.", "r²SCAN single point, 20 runs (18 atoms, 72 k-points): 15 to 22 s each on 4 vCPUs (AMD EPYC), summing to 6.0 min.", "phono3py and FourPhonon, phonon Boltzmann transport with three-phonon scattering and randomly sampled four-phonon processes, after a fit of force constants to given forces (6 atoms, 2,023 three-phonon q-points): 5.1 min on 16 vCPUs (AMD EPYC).", "Together these used 7.2 vCPU-hours."]}}